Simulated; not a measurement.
{"formula": "Mg", "space_group": "P6_3/mmc", "property": "the elastic constants, and the bulk, shear and Young's moduli", "method": {"name": "small strains, starting from the crystal as relaxed in revTPSS", "program": "VASP 6.6.1", "run_in": "revTPSS", "as_run": ["VASP strained the relaxed crystal, in revTPSS."], "in_general": "The cell is strained slightly along each independent direction, its atoms are relaxed, and the elastic constants are read from the stresses, in the ground state's own method and magnetic order. The moduli are Hill's means for a dense polycrystal at 0 K. They say how a perfect crystal gives at first, and nothing of when it yields or breaks. Our DFT code, VASP or ABINIT gives the forces and stresses, and our own scripts fit the constants to them. Outside our DFT code they also relax the atoms, and they correct VASP's stress for its cutoff."}, "notes": ["VASP strained the relaxed crystal, in revTPSS."], "values": {"bulk_modulus_in_GPa": 38, "shear_modulus_in_GPa": 20, "Young's_modulus_in_GPa": 51}, "structure": {"cell": {"a": 3.171, "c": 5.201}, "sites": [["Mg", "2c", "1/3", "2/3", 0.25]], "relaxed_in": "revTPSS", "starting_structure": "a measured one from the Crystallography Open Database"}, "notes_on_the_results": {"notes": ["Elastic constants in GPa (atoms relaxed under strains of about 2%, x along a and y in the plane of a and b): C₁₁ = 67.2, C₁₂ = 29.5, C₁₃ = 21.0, C₃₃ = 67.9, C₄₄ = 19.4.", "A polycrystal, by Hill's mean: bulk modulus 38.3 GPa, shear modulus 20.2 GPa, Young's modulus 51.4 GPa, Poisson's ratio 0.28."]}, "run_times": {"this_calculation": ["The learned potential PET-OMat, finite-difference Hessian to precondition DFT's relaxation, 4 runs (2 atoms): 1 to 10 s each on 4 vCPUs (Intel Xeon), summing to 21 s.", "VASP, revTPSS relaxation in a fixed cell for the elastic constants, 2 runs (2 atoms, 10,816 k-points, 1 step): 32 to 39 s each on 16 vCPUs.", "VASP, revTPSS relaxation in a fixed cell for the elastic constants, 2 runs (2 atoms, 10,816 k-points, 2 steps): 2.8 to 3.0 min each on 32 vCPUs (AMD EPYC).", "Together these used 3.4 vCPU-hours."]}}